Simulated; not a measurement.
{"material": "amorphous SiO₂/largely crystalline HfO₂ with an oxide layer of 50% Tl and 50% Y", "family": "dipole layers between amorphous silica and largely crystalline hafnia", "design": {"dopant": "Y", "codopant": "Tl", "share": 50}, "added_cations_1e14_per_cm2": {"Tl": 3.63, "Y": 3.63}, "method": "Learned potentials made this structure. NEP89 quenched the two films, and PET-MAD relaxed them, and then, with every mass set to 25 u, melted the middle of the stack at 5000 K, held it at 3200 K for 4.5 ps, cooled it to 1400 K in 9 ps and then to 100 K, and relaxed it. r²SCAN at 500 eV (PAW, Γ point, dipole correction) then relaxed it for up to 12 steps, towards 0.12 eV/Å. Atoms tagged 0 stayed where the potentials put them, and those tagged 2 moved as one body. The undoped stacks' and crystalline oxides' values were calculated beforehand in the DFT code, with the same PAW files. A threshold shift is the vacuum step of a blank, which is the same stack with a layer of HfO₂, less this stack's.", "check_against_measurements": "This method missed its check: for six elements, differences between mean shifts were 0.32 V off, where 0.25 was allowed and predicting no change gives 0.44. That supports a large change's direction, and not its size. The other quantities are unchecked. No measured shift was compared for Tl. Measured with Y alone, in other stacks: −0.14 V for 0.1 nm of its oxide, and −0.22 V for 0.7 nm (Zheng et al., IEEE Transactions on Electron Devices, 2022).", "limits": "There is no silicon channel, gate metal or fixed charge, and the layer was put at the interface by hand. The potentials have no explicit long-range electrostatics. PET-MAD's energies favour large dipoles more than r²SCAN's do, so it probably exaggerates differences between layers. The slab's free faces can set its gap. The melt's height is fixed by an assumed volume for each oxide, which the added thickness mostly repeats.", "note": "This is one small glass. Its step scatters from glass to glass by 0.6 to 1.2 V, depending on the layer, so only the mean of many is a prediction. A state's shares are as the DFT code divides it among the atoms, and another division would give other shares.", "zero_of_the_shifts": "The blank only adds HfO₂ to HfO₂, which should shift nothing, yet its vacuum step lies 0.26 ± 0.05 V from that of the stack with no layer, for an unknown cause. So the zero of these shifts is unsure by about that much, and those from the blank were mostly more negative than the measured ones.", "threshold_shift_of_all_cells_V": {"mean": -0.823, "standard_error": 0.08, "cells": 124, "mean_from_the_stack_with_no_layer": -0.56}, "r2SCAN": {"vacuum_step_hafnia_less_silica_eV": -0.784, "slab_gap_eV": 3.633, "highest_filled_state_shares": {"O": 0.68, "Si": 0.03, "Hf": 0.01, "Tl": 0.28, "Y": 0.01}, "lowest_empty_state_shares": {"O": 0.35, "Si": 0.03, "Hf": 0.01, "Tl": 0.61, "Y": 0.01}, "threshold_shift_V": -0.511, "largest_force_left_eV_per_angstrom": 0.202, "dopants": {"Tl": {"effective_coordination_number": 4.89, "oxygen_bond_angstrom": 2.773, "share_of_its_oxygens_on_Si": 0.85, "share_of_its_oxygens_on_Hf": 0.2}, "Y": {"effective_coordination_number": 5.25, "oxygen_bond_angstrom": 2.247, "share_of_its_oxygens_on_Si": 0.65, "share_of_its_oxygens_on_Hf": 0.5}}, "Si_O_Si_bridges": 41, "oxygens_on_one_Si": 15, "O_O_bonds": 0}, "structure_from_the_learned_potentials": {"cell_angstrom": [10.5, 10.5, 29.0], "elements": "O O Si O O O O Si O O O Si O O O Si O Si Si O O O O O O O Si O Si Si O O O Si O O Si O Si O Si O O O O Si O O Si O Si O O O O Si O O Si O O Si Si O O Si Si O Si Si O O O O Hf O O O O O O O O O Hf Hf O Hf Hf O O Hf O Hf O O O Hf O Hf Hf O O O O O O Hf Hf O O O Hf Hf O O Hf O Hf O O Hf O O O Hf O O O O Hf Hf O Hf O O O Hf O O O O Hf Hf Tl O O Tl O O O Tl O Tl Y O Y Y Y O", "tags": "1000100110000110010010110010011010101111100110011111001110000100111100112212111222122212111221121121212122212211121212112222122111122211211121211111111111111111", "positions_angstrom": [[6.442, 9.179, 9.78], [10.329, 9.98, 5.389], [3.38, 1.358, 6.092], [6.757, 5.049, 8.286], [0.725, 9.434, 9.902], [6.169, 8.656, 5.589], [4.841, 9.188, 7.771], [3.679, 8.546, 11.84], [5.71, 5.724, 12.967], [3.032, 5.545, 5.164], [8.821, 7.913, 5.465], [7.364, 7.682, 6.132], [7.902, 3.769, 6.317], [8.428, 7.542, 10.283], [3.107, 2.191, 10.376], [0.332, 0.782, 6.208], [10.494, 8.426, 7.497], [4.089, 2.114, 9.124], [10.331, 9.633, 8.587], [9.469, 2.91, 8.313], [9.235, 4.606, 10.549], [4.723, 3.605, 8.913], [3.541, 6.914, 11.827], [5.094, 0.824, 9.482], [10.488, 4.592, 6.609], [1.016, 7.548, 5.198], [10.14, 3.672, 9.665], [3.54, 8.05, 5.826], [9.413, 3.357, 6.753], [9.795, 3.11, 14.381], [9.637, 2.924, 12.66], [0.295, 0.471, 7.811], [0.2, 2.362, 10.426], [10.304, 8.426, 5.867], [0.187, 1.784, 14.509], [1.853, 0.997, 5.772], [0.751, 9.473, 11.543], [10.283, 8.269, 12.029], [3.3, 2.728, 11.935], [4.354, 1.914, 12.782], [0.36, 2.022, 12.015], [9.912, 2.078, 5.885], [6.963, 6.157, 5.829], [5.341, 5.745, 10.366], [0.876, 4.588, 9.071], [3.625, 4.202, 5.93], [1.872, 6.428, 7.33], [2.204, 9.149, 12.163], [7.755, 8.479, 9.18], [3.905, 9.065, 10.289], [5.943, 4.463, 9.579], [0.248, 0.406, 12.08], [3.558, 1.579, 7.699], [3.666, 2.724, 5.241], [3.643, 4.332, 11.854], [4.988, 9.683, 9.306], [4.843, 8.916, 12.865], [4.324, 0.111, 5.625], [2.386, 6.914, 5.846], [5.187, 4.408, 6.298], [7.48, 7.823, 7.732], [8.718, 7.836, 11.895], [4.714, 9.126, 6.17], [2.556, 3.998, 7.154], [8.384, 6.502, 12.751], [7.724, 10.248, 16.365], [4.576, 5.654, 11.822], [1.776, 2.64, 12.508], [6.7, 4.818, 6.675], [1.29, 4.928, 7.565], [7.75, 8.948, 12.504], [8.756, 9.768, 8.947], [6.233, 5.567, 23.772], [0.983, 8.321, 22.011], [3.048, 2.96, 18.54], [0.975, 5.593, 21.82], [1.332, 6.688, 17.707], [9.607, 6.747, 19.484], [4.086, 7.189, 17.143], [4.487, 8.323, 21.999], [4.486, 0.348, 21.814], [6.233, 0.317, 23.767], [4.479, 9.424, 18.089], [2.731, 5.568, 23.765], [9.736, 9.441, 22.309], [7.981, 1.604, 23.404], [4.138, 4.675, 17.941], [7.982, 6.853, 23.401], [1.07, 0.075, 19.663], [8.009, 4.452, 17.968], [9.746, 9.739, 20.169], [4.483, 1.606, 23.398], [4.482, 3.071, 22.009], [4.386, 0.277, 19.62], [6.194, 4.585, 20.225], [9.733, 8.006, 23.836], [8.026, 1.879, 19.053], [9.576, 3.108, 18.607], [6.231, 8.008, 23.823], [4.648, 5.397, 16.08], [4.483, 6.858, 23.393], [9.597, 2.883, 16.57], [6.231, 2.758, 23.833], [2.578, 1.448, 19.799], [0.979, 3.069, 22.008], [9.73, 5.564, 23.772], [7.989, 8.318, 22.011], [7.986, 0.065, 19.65], [9.728, 4.188, 22.301], [9.73, 2.756, 23.829], [6.18, 6.719, 15.828], [9.584, 4.33, 20.218], [7.915, 5.68, 19.612], [2.729, 4.189, 22.301], [0.141, 1.428, 18.585], [2.736, 8.007, 23.822], [2.683, 8.15, 18.221], [9.736, 0.315, 23.78], [5.918, 8.137, 17.328], [2.811, 6.865, 19.784], [2.73, 2.757, 23.828], [2.736, 9.44, 22.297], [7.988, 0.342, 21.823], [4.484, 5.593, 21.816], [6.294, 6.868, 18.913], [0.981, 1.604, 23.4], [2.737, 0.316, 23.765], [3.005, 5.338, 15.12], [0.04, 4.53, 14.588], [6.183, 9.918, 20.217], [4.511, 5.634, 19.7], [6.233, 4.189, 22.303], [7.979, 3.064, 22.009], [0.98, 6.855, 23.4], [7.461, 9.599, 17.904], [5.66, 3.719, 15.788], [7.98, 5.592, 21.819], [0.881, 5.843, 19.571], [2.942, 4.306, 20.176], [2.762, 9.436, 20.117], [0.978, 0.346, 21.819], [1.484, 9.746, 17.82], [6.239, 9.44, 22.298], [7.43, 3.15, 16.353], [6.504, 0.787, 12.246], [0.924, 4.17, 18.448], [4.725, 1.864, 18.528], [1.068, 5.638, 12.494], [9.271, 10.227, 16.079], [6.693, 9.211, 15.611], [6.726, 3.514, 10.599], [4.234, 1.358, 15.231], [2.22, 2.644, 16.755], [7.362, 1.444, 8.312], [1.319, 4.762, 16.282], [8.146, 3.423, 14.487], [0.514, 0.945, 16.42], [7.885, 4.434, 12.249], [6.479, 7.743, 13.807], [7.066, 1.23, 16.277]]}, "structure_after_r2SCAN": {"cell_angstrom": [10.5, 10.5, 29.0], "elements": "O O Si O O O O Si O O O Si O O O Si O Si Si O O O O O O O Si O Si Si O O O Si O O Si O Si O Si O O O O Si O O Si O Si O O O O Si O O Si O O Si Si O O Si Si O Si Si O O O O Hf O O O O O O O O O Hf Hf O Hf Hf O O Hf O Hf O O O Hf O Hf Hf O O O O O O Hf Hf O O O Hf Hf O O Hf O Hf O O Hf O O O Hf O O O O Hf Hf O Hf O O O Hf O O O O Hf Hf Tl O O Tl O O O Tl O Tl Y O Y Y Y O", "tags": "1000100110000110010010110010011010101111100110011111001110000100111100112212111222122212111221121121212122212211121212112222122111122211211121211111111111111111", "positions_angstrom": [[6.415, 9.225, 9.767], [10.329, 9.98, 5.389], [3.38, 1.358, 6.092], [6.757, 5.049, 8.286], [0.731, 9.397, 9.891], [6.169, 8.656, 5.589], [4.841, 9.188, 7.771], [3.584, 8.532, 11.794], [5.635, 5.689, 12.822], [3.032, 5.545, 5.164], [8.821, 7.913, 5.465], [7.364, 7.682, 6.132], [7.902, 3.769, 6.317], [8.314, 7.528, 10.317], [2.966, 2.26, 10.311], [0.332, 0.782, 6.208], [10.494, 8.426, 7.497], [4.03, 2.133, 9.129], [10.331, 9.633, 8.587], [9.469, 2.91, 8.313], [9.226, 4.625, 10.545], [4.723, 3.605, 8.913], [3.415, 6.904, 11.815], [4.96, 0.814, 9.553], [10.488, 4.592, 6.609], [1.016, 7.548, 5.198], [10.136, 3.665, 9.682], [3.54, 8.05, 5.826], [9.413, 3.357, 6.753], [9.448, 2.943, 14.401], [9.376, 2.833, 12.622], [0.295, 0.471, 7.811], [0.097, 2.347, 10.488], [10.304, 8.426, 5.867], [-0.027, 1.667, 14.302], [1.853, 0.997, 5.772], [0.676, 9.45, 11.521], [10.194, 8.262, 12.018], [3.14, 2.739, 11.884], [4.179, 1.877, 12.702], [0.196, 1.988, 12.11], [9.912, 2.078, 5.885], [6.963, 6.157, 5.829], [5.171, 5.794, 10.258], [0.883, 4.559, 9.074], [3.625, 4.202, 5.93], [1.872, 6.428, 7.33], [2.128, 9.156, 12.159], [7.72, 8.489, 9.184], [3.85, 9.004, 10.245], [5.884, 4.525, 9.554], [0.135, 0.363, 12.036], [3.558, 1.579, 7.699], [3.666, 2.724, 5.241], [3.513, 4.336, 11.815], [4.941, 9.687, 9.306], [4.741, 8.916, 12.815], [4.324, 0.111, 5.625], [2.386, 6.914, 5.846], [5.187, 4.408, 6.298], [7.48, 7.823, 7.732], [8.616, 7.855, 11.922], [4.714, 9.126, 6.17], [2.556, 3.998, 7.154], [8.297, 6.533, 12.796], [7.353, 10.088, 16.207], [4.453, 5.647, 11.733], [1.631, 2.669, 12.512], [6.7, 4.818, 6.675], [1.29, 4.928, 7.565], [7.631, 8.954, 12.524], [8.767, 9.74, 8.983], [5.747, 5.273, 23.604], [0.497, 8.027, 21.844], [2.553, 2.624, 18.385], [0.489, 5.3, 21.652], [0.99, 6.38, 17.574], [9.232, 6.441, 19.389], [3.898, 6.68, 17.677], [4.001, 8.029, 21.832], [3.999, 0.054, 21.647], [5.747, 0.023, 23.6], [3.984, 9.152, 17.855], [2.244, 5.275, 23.598], [9.25, 9.147, 22.141], [7.495, 1.31, 23.237], [3.686, 4.238, 17.8], [7.496, 6.559, 23.234], [0.582, -0.211, 19.467], [7.622, 4.193, 17.752], [9.265, 9.49, 20.002], [3.997, 1.312, 23.23], [3.996, 2.778, 21.841], [3.908, -0.025, 19.458], [5.703, 4.4, 20.016], [9.247, 7.712, 23.669], [7.636, 1.644, 18.903], [9.164, 2.847, 18.368], [5.745, 7.714, 23.656], [4.261, 5.209, 16.087], [3.997, 6.564, 23.225], [9.229, 2.637, 16.263], [5.745, 2.464, 23.665], [2.098, 1.135, 19.668], [0.493, 2.775, 21.841], [9.244, 5.27, 23.604], [7.503, 8.024, 21.844], [7.521, -0.153, 19.53], [9.242, 3.894, 22.134], [9.243, 2.462, 23.662], [5.599, 6.663, 15.739], [9.166, 3.974, 20.035], [7.505, 5.411, 19.467], [2.243, 3.895, 22.134], [-0.273, 1.153, 18.336], [2.25, 7.714, 23.655], [2.254, 7.843, 18.187], [9.25, 0.022, 23.613], [5.578, 7.978, 17.307], [2.249, 6.593, 19.783], [2.244, 2.463, 23.661], [2.25, 9.147, 22.13], [7.502, 0.048, 21.656], [3.998, 5.299, 21.648], [6.257, 6.799, 18.77], [0.495, 1.311, 23.233], [2.251, 0.023, 23.598], [2.657, 5.309, 15.089], [-0.357, 4.415, 14.53], [5.704, 9.624, 20.021], [3.967, 5.349, 19.496], [5.747, 3.896, 22.135], [7.493, 2.771, 21.841], [0.494, 6.561, 23.233], [7.097, 9.466, 17.745], [5.26, 3.593, 15.592], [7.494, 5.298, 21.652], [0.454, 5.51, 19.46], [2.442, 4.032, 19.998], [2.282, 9.134, 19.946], [0.492, 0.052, 21.652], [1.051, 9.43, 17.665], [5.753, 9.147, 22.13], [6.998, 2.979, 16.152], [6.466, 0.794, 12.364], [0.508, 3.859, 18.257], [4.252, 1.546, 18.392], [0.937, 5.606, 12.533], [8.887, 10.072, 15.862], [6.341, 9.031, 15.502], [6.655, 3.613, 10.617], [3.853, 1.108, 15.01], [1.814, 2.342, 16.563], [7.435, 1.606, 8.949], [0.98, 4.532, 16.158], [7.775, 3.276, 14.336], [0.206, 0.65, 16.197], [7.83, 4.475, 12.237], [6.293, 7.663, 13.738], [6.668, 1.056, 16.075]]}, "run_times": ["melt and quench of 2 cells with the learned potential PET-MAD, 64 runs (160 atoms): 2,143 to 5,660 s each on 4 vCPUs (AMD EPYC, Intel Xeon).", "r²SCAN relaxation, 124 runs (160 atoms): 97 to 1,588 s each on 16 vCPUs (AMD EPYC, Intel Xeon).", "HSE06 single point, 4 runs (160 atoms): 531 to 1,010 s each on 16 vCPUs (AMD EPYC, Intel Xeon)."]}